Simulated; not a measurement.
{"formula": "Nb6MoFe", "space_group": "I4/mmm", "property": "relaxed structure and formation energy", "method": {"name": "r²SCAN", "program": "dft", "known_error": "On magnetic metals in our tests, it missed measured formation enthalpies by 0.08 eV per atom and volumes by 2% on average. Its competing phases and elements may have used any of our builds. Put on one zero, their energies agreed within 0.13 meV per atom in nine of ten, but about one magnetic run in fifty ended in another state."}, "notes": ["A learned potential took the relaxation's first steps, and DFT finished it. No distortion of lower symmetry was looked for, except any that an order of spins or orbitals brings, so the crystal may be unstable against one.", "The hull is built from a list of measured and predicted phases of these elements, in the same method. Most of those were relaxed by a learned potential and then loosely by DFT, which in a few left the potential's cell as it was.", "In our tests the cohesive energies of 22 transition metals missed by 0.4 eV per atom on average, and a compound carries its elements' errors in proportion.", "The states at the Fermi level are averaged over about 0.1 eV.", "A label such as Nb1 counts that element's sites, in the structure's order.", "The formation energy is relative to bcc Nb, bcc Mo and ferromagnetic bcc Fe.", "Our list of phases has no other structure of this formula, so none was compared.", "r²SCAN puts the magnetic metals Cr, Fe and Co too low in energy beside many of their compounds, so one that has been made can seem unstable, most of all where that element is among its competing phases. In our tests, the formation energies of CoSb, Co₂P, Zr₂Co, HfCo₂, FeGe, FeSi and Cr₃Si lay about 0.1 to 0.2 eV per atom above measured ones, but those of Pt's alloys with Cr or Fe (CrPt₃, FePt, FePt₃ and Fe₃Pt) lay about as far below.", "r²SCAN can give a metal moments that are too large, or that the real one lacks, and can choose the wrong order."], "structure": {"cell": {"a": 4.55, "c": 13.03}, "sites": [["Nb", "4e", 0, 0, 0.2489], ["Nb", "8g", 0, 0.5, 0.1197], ["Mo", "2a", 0, 0, 0], ["Fe", "2b", 0, 0, 0.5]], "relaxed_in": "r²SCAN", "before_relaxation": {"source": "a calculated one from the Alexandria database", "space_group": "I4/mmm", "cell": {"a": 4.558, "c": 13.109}, "sites": [["Nb", "4e", 0, 0, 0.2491], ["Nb", "8g", 0, 0.5, 0.1196], ["Mo", "2a", 0, 0, 0], ["Fe", "2b", 0, 0, 0.5]]}}, "values": {"formation_energy_eV_per_atom": 0.002, "energy_above_hull_meV_per_atom": 47, "cohesive_energy_eV_per_atom": 6.11, "band_gap_eV": 0.0, "states_at_fermi_level_per_eV_per_atom": 0.75, "unenhanced_sommerfeld_coefficient_mJ_per_K2_per_mol_of_atoms": 1.77, "density_g_per_cm3": 8.73, "volume_Å3_per_atom": 16.86, "magnetic_order": "antiferromagnetic", "kind_of_order_is_decided_in_this_method": true, "net_moment_μB_per_formula_unit": 0.0, "dimensions_of_bonding": 3, "is_polar": false, "nearest_neighbours_Å": {"Nb–Fe": 2.76, "Nb–Mo": 2.76, "Nb–Nb": 2.83}, "neighbours": {"Nb1": "12 Nb (4 at 2.83, 4 at 2.85 and 4 at 3.22 Å), 1 Mo at 3.24 Å and 1 Fe at 3.27 Å", "Nb2": "2 Mo at 2.76 Å, 2 Fe at 2.76 Å and 10 Nb at 2.83 to 3.39 Å", "Mo": "10 Nb (8 at 2.76 and 2 at 3.24 Å) and 4 Fe at 3.22 Å", "Fe": "10 Nb (8 at 2.76 and 2 at 3.27 Å) and 4 Mo at 3.22 Å"}, "lowest_mixture_of_other_formulas": [{"formula": "Nb", "share_of_atoms": 0.393}, {"formula": "Nb2Mo", "space_group": "I4/mmm", "share_of_atoms": 0.375, "formation_energy_eV_per_atom": -0.1, "structure_is_from": "Alexandria"}, {"formula": "Nb6Fe7", "space_group": "R-3m", "share_of_atoms": 0.232, "formation_energy_eV_per_atom": -0.033, "structure_is_from": "the Materials Project"}], "energy_above_that_mixture_meV_per_atom": 47}, "run_times": {"relaxation_and_ground_state": ["The learned potential PET-OMat, first guess at the structure, which DFT may not use (8 atoms): 10 s on 4 vCPUs (AMD EPYC).", "r²SCAN single point, 7 runs: from 8 s (8 atoms, 75 k-points, spin-polarised) to 37 s (8 atoms, 800 k-points, spin-polarised) on 4 vCPUs (AMD EPYC), summing to 2.1 min.", "r²SCAN single point, 7 runs (spin-polarised): from 10 s (16 atoms, 196 k-points, light settings) to 91 s (32 atoms, 144 k-points, light settings) on 16 vCPUs (AMD EPYC), summing to 3.5 min.", "r²SCAN relaxation, 2 runs (spin-polarised): 10 s (8 atoms, 256 k-points, 6 steps) and 25 s (16 atoms, 128 k-points, 4 steps) on 16 vCPUs (AMD EPYC).", "r²SCAN single point, 2 runs (8 atoms, spin-polarised, light settings): 21 s (288 k-points) and 22 s (256 k-points) on 4 vCPUs (AMD EPYC).", "r²SCAN single point with band energies (16 atoms, 400 k-points, bands at 138 k-points, spin-polarised): 58 s on 16 vCPUs (AMD EPYC).", "Together these used 92 vCPU-minutes."]}}